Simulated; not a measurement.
{"formula": "Sr2FePt4Ge3", "space_group": "P-4m2", "property": "relaxed structure and formation energy", "method": {"name": "r²SCAN", "program": "our DFT code", "known_error": "On magnetic metals in our tests, it missed measured formation enthalpies by 0.08 eV per atom and volumes by 2% on average. Its competing phases and elements may have used any of our builds. Put on one zero, their energies agreed within 0.13 meV per atom in nine of ten, but about one magnetic run in fifty ended in another state."}, "notes": ["A learned potential took the relaxation's first steps, and DFT finished it. No distortion of lower symmetry was looked for, except any that an order of spins or orbitals brings, so the crystal may be unstable against one.", "The values with spin–orbit coupling rest on a further run, with no atom moved and the spins started along c. All the others leave it out. In our tests on six compounds, our DFT code and VASP differed by 0.01 eV per atom on average in the coupling's effect on the formation energy.", "The hull is built from a list of measured and predicted phases of these elements, in the same method. Most of those were relaxed by a learned potential and then loosely by DFT, which in a few left the potential's cell as it was.", "In our tests the cohesive energies of 22 transition metals missed by 0.4 eV per atom on average, and a compound carries its elements' errors in proportion.", "The states at the Fermi level are averaged over about 0.1 eV.", "A label such as Pt1 counts that element's sites, in the structure's order.", "Our list of phases has no other structure of this formula, so none was compared.", "r²SCAN puts the magnetic metals Cr, Fe and Co too low in energy beside many of their compounds, so one that has been made can seem unstable, most of all where that element is among its competing phases. In our tests, the formation energies of CoSb, Co₂P, Zr₂Co, HfCo₂, FeGe, FeSi and Cr₃Si lay about 0.1 to 0.2 eV per atom above measured ones, but those of Pt's alloys with Cr or Fe (CrPt₃, FePt, FePt₃ and Fe₃Pt) lay about as far below.", "r²SCAN can give a metal moments that are too large, or that the real one lacks, and can choose the wrong order."], "caution": "Some of these results are doubtful; see the notes after them.", "values": {"formation_energy_eV_per_atom": -0.754, "energy_above_hull_meV_per_atom": 42, "cohesive_energy_eV_per_atom": 5.02, "band_gap_eV": 0.0, "states_at_fermi_level_per_eV_per_atom": 0.51, "unenhanced_sommerfeld_coefficient_mJ_per_K2_per_mol_of_atoms": 1.2, "density_g_per_cm3": 10.5, "volume_Å3_per_atom": 19.44, "magnetic_order": "antiferromagnetic", "kind_of_order_is_decided_in_this_method": false, "net_moment_μB_per_formula_unit": 0.0, "formation_energy_with_spin_orbit_eV_per_atom": -0.735, "band_gap_with_spin_orbit_eV": 0.0, "states_at_fermi_level_with_spin_orbit_per_eV_per_atom": 0.51, "dimensions_of_bonding": 3, "is_polar": false, "nearest_neighbours_Å": {"Pt–Ge": 2.5, "Fe–Pt": 2.53, "Sr–Pt": 3.33}, "neighbours": {"Sr": "8 Pt (4 at 3.33 and 4 at 3.37 Å), 6 Ge (4 at 3.33 and 2 at 3.34 Å) and 2 Fe at 3.34 Å [1 more Ge at 3.88 Å]", "Fe": "4 Pt at 2.53 Å, 4 Ge at 3.09 Å and 4 Sr at 3.34 Å", "Pt1 and Pt2": "4 Ge at 2.55 Å, 4 Pt at 3.09 Å and 4 Sr at 3.37 Å", "Pt3": "3 Ge (1 at 2.50 and 2 at 2.53 Å), 2 Fe at 2.53 Å and 4 Sr at 3.33 Å", "Ge1": "4 Pt at 2.53 Å, 4 Fe at 3.09 Å and 4 Sr at 3.34 Å [distorted cuboctahedron]", "Ge2": "5 Pt (1 at 2.50 and 4 at 2.55 Å) and 4 Sr at 3.33 Å [1 more Sr at 3.88 Å]"}, "lowest_mixture_of_other_formulas": [{"formula": "SrPt2Ge2", "space_group": "P2_1/c", "share_of_atoms": 0.5, "formation_energy_eV_per_atom": -0.858, "structure_is_by_analogy": true}, {"formula": "SrPtGe", "space_group": "P2_13", "share_of_atoms": 0.3, "formation_energy_eV_per_atom": -0.996, "structure_is_from": "the Materials Project"}, {"formula": "FePt", "space_group": "P4/mmm", "share_of_atoms": 0.2, "formation_energy_eV_per_atom": -0.341, "structure_is_from": "the Materials Project"}], "energy_above_that_mixture_meV_per_atom": 42}, "structure": {"cell": {"a": 4.366, "c": 10.194}, "sites": [["Sr", "2g", 0, 0.5, 0.248], ["Fe", "1a", 0, 0, 0], ["Pt", "1c", 0.5, 0.5, 0.5], ["Pt", "1d", 0, 0, 0.5], ["Pt", "2g", 0, 0.5, 0.8742], ["Ge", "1b", 0.5, 0.5, 0], ["Ge", "2g", 0, 0.5, 0.6289]], "relaxed_in": "r²SCAN", "before_relaxation": {"source": "a calculated one from the Alexandria database", "space_group": "P-4m2", "cell": {"a": 4.418, "c": 10.183}, "sites": [["Sr", "2g", 0, 0.5, 0.2459], ["Fe", "1a", 0, 0, 0], ["Pt", "1c", 0.5, 0.5, 0.5], ["Pt", "1d", 0, 0, 0.5], ["Pt", "2g", 0, 0.5, 0.8734], ["Ge", "1b", 0.5, 0.5, 0], ["Ge", "2g", 0, 0.5, 0.6275]]}}, "notes_on_the_results": {"notes": ["The formation energy is relative to fcc Sr (ferromagnetic in r²SCAN, unlike the real metal; the moments lower that metal by about 8 meV per Sr atom), ferromagnetic bcc Fe, fcc Pt and diamond Ge.", "The magnetic order is undecided, since the lowest states are too close to rank with confidence."]}, "run_times": {"relaxation_and_ground_state": ["The learned potential PET-OMat, first guess at the structure, which DFT may not use (10 atoms): 7 s on 4 vCPUs (Intel Xeon).", "Our DFT code, r²SCAN single point, 4 runs (10 atoms): from 17 s (64 k-points, spin-polarised) to 56 s (432 k-points, spin-polarised) on 4 vCPUs (AMD EPYC), summing to 2.2 min.", "Our DFT code, r²SCAN single point, 9 runs (spin-polarised): from 20 s (20 atoms, 128 k-points, light settings) to 81 s (40 atoms, 64 k-points, light settings) on 16 vCPUs (AMD EPYC), summing to 6.1 min.", "Our DFT code, r²SCAN relaxation, 4 runs (spin-polarised): from 21 s (10 atoms, 196 k-points, 5 steps) to 2.0 min (20 atoms, 256 k-points, 4 steps) on 16 vCPUs (AMD EPYC), summing to 4.5 min.", "Our DFT code, r²SCAN single point with band energies (20 atoms, 256 k-points, bands at 104 k-points, spin-polarised): 1.9 min on 16 vCPUs (AMD EPYC).", "Our DFT code, r²SCAN single point with density of states (20 atoms, 60 k-points, 480-point k-mesh for the density of states, spin-polarised): 72 s on 16 vCPUs (AMD EPYC).", "Our DFT code, r²SCAN+SOC single point with density of states (20 atoms, 60 k-points, 480-point k-mesh for the density of states): 2.6 min on 16 vCPUs (AMD EPYC).", "Together these used 4.5 vCPU-hours."]}}